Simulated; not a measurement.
{"formula": "Ag2MnSnS4", "space_group": "I-42m", "property": "magnetocrystalline anisotropy and orbital moments", "method": {"name": "r²SCAN with spin–orbit coupling, in the projected form, by second variation", "program": "dft", "known_error": "On insulators with first-row d³ or high-spin d⁵ ions in our tests, it missed the measured anisotropy by up to 0.35 meV per magnetic atom. On eight of those in the DFT code, second variation missed by up to 0.13 meV, which was half of that crystal's measured value, and gave the wrong sign for one with a tiny anisotropy. r²SCAN has no unique form for spins that can tilt. On 60 random magnets with small cells, in the DFT code but with older PAW data and coarser k-meshes, the spin–orbit part in its multicollinear form, which we trust less, differed from the projected form's by a median of 21%, and had the other sign for 6. In the projected form, second variation came within 10% of self-consistent runs for 56 of the 58 of those that had both."}, "notes": ["These values belong to the calculated collinear order, which may well not be the real one, and another order would have others.", "In the calculated order, spins are opposed in half of the Mn–Mn pairs at 5.61 Å and in half at 7.18 Å. The real crystal's pattern can be another.", "The anisotropy is for 0 K, and includes the dipolar energy. We haven't tested the orbital moments against measurements.", "The remaining notes are on the crystal's structure and ground state.", "r²SCAN can choose the wrong magnetic order, or give one to a crystal that really has none."], "caution": "The crystal's structure or ground state is in some doubt; see the notes after the results.", "structure": {"cell": {"a": 5.613, "c": 11.971}, "sites": [["Ag", "4d", 0, 0.5, 0.25], ["Mn", "2a", 0, 0, 0], ["Sn", "2b", 0, 0, 0.5], ["S", "8i", 0.2502, 0.2502, 0.1165]], "relaxed_in": "r²SCAN", "starting_structure": "a calculated one from the Alexandria database"}, "values": {"anisotropy_constant_MJ_per_m3": 0.037, "anisotropy_energy_meV_per_magnetic_atom": 0.044, "easy_axis": "[014]", "hard_axis": "[0 1 −0.06]", "direction_is_clear_of_the_known_error": false, "orbital_moments_μB": {"spins along [014]": {"Mn": 0.004}, "spins along a": {"Mn": 0.003}}}, "ground_state": {"method": "r²SCAN", "program": "dft", "energy_above_hull_meV_per_atom": 13, "magnetic_order": "antiferromagnetic"}, "notes_on_the_results": {"notes": ["Spin–orbit coupling is added to the collinear state by second variation. In r²SCAN the spin moments within atomic spheres are Mn ±4.20 μB. Without spin–orbit coupling, and on a rough k-mesh, the gap is about 0.8 eV.", "The easiest direction comes out as [014]. Spins along a cost 0.044 meV per magnetic atom more, and along [0 1 −0.06], the hardest, 0.070. The barrier between the first two is K = 0.0374 MJ/m³, to within about 0.0002 from the k-points and their smearing. K is less than semilocal functionals usually miss by in an insulator, so which direction is easier isn't settled. The order has less symmetry than the crystal, and this is for the domain whose spins are reversed by the shortest step along b and kept by that along a.", "In meV per magnetic atom, the energy along a less that along [014] is made of +0.057 from spin–orbit coupling in second variation and −0.013 from the dipolar fields between the atoms (without a sample's shape). Half the change in each element's spin–orbit energy is Ag −0.012, Mn +0.019, Sn +0.033, S +0.016. That splits what two elements cause together equally between them, and would add up to the first part if second order were exact.", "Orbital moments are means over a site's atoms, projected on orthogonalised (Löwdin) atomic orbitals, in second variation, and positive where parallel to the atom's spin.", "The dipolar part is summed over the spin density of the run without spin–orbit coupling. It leaves out each atom's field on itself, taking an atom to be all the points that lie nearest to it. With touching spheres as the atoms, it would be −0.011 meV per magnetic atom, in place of −0.013.", "In its projected form, r²SCAN sees the spin density only along the direction that is being tested, so a tilt of the spins away from that direction has no exchange field.", "The finest k-mesh has 400 points, with a smearing of 0.05 eV. The directions are compared by their free energies at that smearing. The PAW data and the cutoff, of 528 eV, are the defaults of the DFT code.", "The remaining notes are on the crystal's structure and ground state.", "The crystal lies 13 meV per atom above another structure of this formula, one built by analogy with a form of Ag₂ZnSnS₄, in space group I-4.", "Without a U, the gap in r²SCAN of a compound with moments on an open d shell can be several times too narrow."]}, "run_times": {"this_property": ["r²SCAN single point (16 atoms, 50 k-points, spin-polarised): 46 s on 4 vCPUs (Intel Xeon).", "NumPy and SciPy, dipolar sum over the spin density: 14 s on 4 vCPUs (Intel Xeon).", "r²SCAN single point with force-theorem magnetic anisotropy, continued from the converged state, 2 runs (16 atoms, 50 k-points, spin-polarised): 2.3 min and 11 min (400-point k-mesh for the non-self-consistent bands) on 4 vCPUs (Intel Xeon).", "Together these used 57 vCPU-minutes."]}}